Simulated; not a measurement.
{"formula": "Sc4Zn3Sn", "space_group": "R-3m", "property": "magnetic ground state among collinear orders", "method": {"name": "r²SCAN", "program": "dft", "known_error": "On metals with no moment on V to Ni or in an f shell in our tests, it told rightly whether a magnet has a net moment or is an antiferromagnet in 4 of 7, gave moments to 7 of 18 that have no magnetic order, and made weak magnets' moments several times too large. Its competing phases and elements may have used any of our builds. Put on one zero, their energies agreed within 0.13 meV per atom in nine of ten, but about one magnetic run in fifty ended in another state."}, "notes": ["The values leave out spin–orbit coupling."], "structure": {"cell": {"a": 4.777, "c": 23.621}, "sites": [["Sc", "6c", 0, 0, 0.1204], ["Sc", "6c", 0, 0, 0.3713], ["Zn", "3a", 0, 0, 0], ["Zn", "6c", 0, 0, 0.254], ["Sn", "3b", 0, 0, 0.5]], "relaxed_in": "r²SCAN", "starting_structure": "a calculated one from the Alexandria database"}, "values": {"magnetic_order": "none", "kind_of_order_is_decided_in_this_method": true, "net_moment_μB_per_formula_unit": 0.0}, "ground_state": {"method": "r²SCAN", "program": "dft", "energy_above_hull_meV_per_atom": 54}, "notes_on_the_results": {"notes": ["No lower state came from starting with parallel or opposed spins. The first, coarse run had moments, which died in the relaxation."]}}